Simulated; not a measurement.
{"formula": "ScTi2AuN", "space_group": "P4/mmm", "property": "Mössbauer parameters", "of": {"nucleus": "197Au"}, "method": {"name": "r²SCAN", "program": "dft", "known_error": "Those of linear gold(I) were 11 to 38% too small, and those of square-planar gold(III) up to 1.9 mm/s off, most of all where the measured one is near zero. These runs use the DFT code's usual PAW data, as the ground state did."}, "notes": ["The hyperfine field rests on the calculated magnetic order, leaves out its orbital and dipolar parts, which can be as large, and isn't given as a value. It has hardly been tested at this nucleus, and may be several times off.", "Spin–orbit coupling is left out, which can move the gradients at and beside Au. In our tests it moved some heavy elements' by next to nothing, and Bi's in Bi₂Se₃ by over half.", "The gradients are those of the magnetic state, whose order, uneven filling of the orbitals or slight distortion can give a site a gradient or an asymmetry that the structure's symmetry forbids.", "The line was fitted to shifts from −1.47 to +2.45 mm/s, so one outside that range may be further off."], "caution": "The crystal's structure or ground state is in some doubt; see the notes after the results.", "values": {"sites": {"Au": {"isomer_shift_mm_per_s": null, "quadrupole_splitting_mm_per_s": -0.29, "Vzz_1e21_V_per_m2": -2.72, "asymmetry": 0.28, "Vzz_axis": "along c", "contact_hyperfine_field_T": null}}}, "structure": {"cell": {"a": 4.127, "c": 4.353}, "sites": [["Sc", "1a", 0, 0, 0], ["Ti", "2e", 0, 0.5, 0.5], ["Au", "1c", 0.5, 0.5, 0], ["N", "1b", 0, 0, 0.5]], "relaxed_in": "r²SCAN", "starting_structure": "a calculated one from the Alexandria database"}, "ground_state": {"method": "r²SCAN", "program": "dft", "energy_above_hull_meV_per_atom": 35, "magnetic_order": "antiferromagnetic", "kind_of_order_is_decided_in_this_method": false}, "notes_on_the_results": {"notes": ["The parameters are for atoms at rest. Velocities are for the γ ray of 77.3 keV. The splitting has the sign of eQVzz, for the ground level's tabulated quadrupole moment Q of +547 mb (Stone, IAEA, INDC(NDS)-0833, 2021).", "At Au the isomer shift comes out as +4.77 mm/s.", "At Au the calculation gives a contact hyperfine field of zero.", "By Löwdin's projections in the DFT code, Au's d orbitals hold 9.52 electrons, and dxy + dx²−y² − (dxz + dyz)/2 − dz² is −0.01, with z along the axis of Vzz. These counts move charge from anions to cations, so they compare only between sites with like neighbours, and to about 0.03 electron. A positive imbalance makes Vzz more positive, but uneven p orbitals, which aren't counted, often outweigh it.", "The isomer shift is against a source in Pt, from the density at the nucleus by a straight line that is fitted to the measured shifts of 12 sites. It misses those by nearly a fifth of their range, so the shift isn't given as a value.", "The remaining notes are on the crystal's structure and ground state.", "The magnetic order is undecided, since the lowest states are too close to rank with confidence. Only some starts reach its moments, and DFT often gives such a metal moments that the real one lacks, so this one's may not be real.", "In its magnetic order, a distortion strains the crystal by up to 0.4%, which is averaged out in the structure that is given."]}, "run_times": {"this_property": ["r²SCAN single point with electric field gradients (10 atoms, 2,600 k-points, spin-polarised): 93 s on 16 vCPUs (Intel Xeon).", "r²SCAN single point with electric field gradients on a coarser k-mesh as a check (10 atoms, 1,232 k-points, spin-polarised): 69 s on 16 vCPUs (Intel Xeon).", "r²SCAN single point (10 atoms, 576 k-points, spin-polarised): 50 s on 16 vCPUs (AMD EPYC).", "Together these used 57 vCPU-minutes."]}}